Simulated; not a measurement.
{"formula": "Pt3Al", "space_group": "Pm-3m", "property": "electron–phonon coupling and superconductivity", "method": {"name": "An attempt at harmonic phonons and their coupling to the electrons by linear response in PBEsol, with spin–orbit coupling, and then at the isotropic Eliashberg equations, with an assumed μ* of 0.13, the conventional value (arXiv:cond-mat/9604124), which we take at the phonons' root mean square energy", "program": "dft"}, "notes": ["The second relaxation has no spin–orbit coupling.", "It's in PBEsol since we don't run r²SCAN's linear response with spin–orbit coupling.", "The remaining notes are on the crystal's structure and ground state.", "A real form can lie above another if it is made at high pressure or temperature. DFT can also misrank two forms, as r²SCAN puts rutile above anatase, and hcp Co above bcc."], "caution": "Some of these results are doubtful; see the notes after them.", "values": {"electron_phonon_coupling_lambda": null, "superconducting_temperature_K": null}, "structure": {"cell": {"a": 3.889}, "sites": [["Pt", "3c", 0, 0.5, 0.5], ["Al", "1a", 0, 0, 0]], "relaxed_in": "r²SCAN", "starting_structure": "a calculated one from the Materials Project"}, "ground_state": {"method": "r²SCAN", "program": "dft", "energy_above_hull_meV_per_atom": 17, "magnetic_order": "none"}, "notes_on_the_results": {"notes": ["No value is given. In PBEsol it has an imaginary harmonic phonon, of 0.5i meV at q = (0.5, 0.5, 0.5) in the reciprocal axes of the cell that is given, which is small enough to be an error of the meshes or the functional. Over the three modes of that frequency, Pt has 100% of the atoms' mean square displacement. Of the mean square motion between Pt and its nearest neighbours (Pt and Al), 10% is along the bonds and the rest across them. There were 3 runs, in which the phonons' mesh, the k-points and the Fermi surface's mesh stood for supercells of the following widths. At 12, 35 and 101 Å, some phonons came out imaginary between the calculated wavevectors, and λ was 0.60. At 13, 40 and 121 Å, a calculated phonon was imaginary, at 0.7i meV. At 13, 54 and 121 Å, a calculated phonon was imaginary, at 0.5i meV. The last run that gave numbers is the one at 12, 35 and 101 Å.", "The run's numbers follow all the same. They may be far off.", "The DFT code relaxed the crystal again in PBEsol, where its volume is 1.2% smaller. Linear response gave its harmonic phonons and their coupling to the electrons, with spin–orbit coupling, on a mesh that stands for a supercell 12 Å wide. The electrons' smearing of 0.4 eV, with which the phonons were calculated, can hide a weak charge-density wave. For the sums over the Fermi surface, the phonons and their coupling were interpolated onto a much denser mesh.", "Coupling: λ = 0.60, with 0.72 states per eV per atom at PBEsol's Fermi level. The phonons that couple have a logarithmic mean of 10.3 meV and a root mean square of 13.3 meV, so λ⟨ω²⟩ = 107 meV². That product goes inversely as the mass of the atoms that move, so it weighs light atoms most, and compares the strength of scattering only between crystals of like masses. The highest phonon is 34.5 meV.", "Phonons under 10.5 meV give half of λ. By wavevector, the 36% of the zone that couples most strongly gives half. The three lowest of the 12 branches give 58%. By the atoms that move, Pt gives 0.57 and Al gives 0.04.", "Transition: the isotropic Eliashberg equations give 1.7 K with an assumed repulsion of μ* = 0.13 at the phonons' root mean square energy, 2.6 K with 0.10 and 1.1 K with 0.16. McMillan's formula gives 2.0 K, and Allen and Dynes's 2.0 K.", "The anisotropic equations, which let the gap vary over the Fermi surface as it can in a clean crystal, and follow the density of states away from the Fermi level, give 2.1 K. At a quarter of that temperature, the middle 90% of the states at the Fermi level have gaps of 0.22 to 0.43 meV, a spread of 71% of their mean.", "The coupling makes the electrons 1 + λ = 1.60 times as heavy, and with that their heat capacity over the temperature is γ = 10.88 mJ/(mol K²) per formula unit. The bands alone give a plasma energy of E = 4.0 eV and a Fermi speed of v = 0.35 × 10⁶ m/s, in the mean over directions. Without defects, the London penetration depth is then ħc√(1 + λ)/E = 62 nm. Mitrović's fit gives a superconducting gap of Δ = 0.269 meV for the isotropic transition, and so a coherence length of ħv/(πΔ(1 + λ)) = 171 nm.", "With an eighth of the points on the mesh for the Fermi surface, λ comes out 2% lower, and the transition 0.1 K lower. The full mesh's density of states is within 3% of the converged one. These numbers are from the run at 12, 35 and 101 Å. The usual correction of the interpolated phonons, from a finer mesh of k-points, couldn't be had, so they are interpolated plainly, which can put λ a fifth or more off.", "The remaining notes are on the crystal's structure and ground state.", "The crystal lies 17 meV per atom above another structure of this formula, one from the Materials Project in space group P4/mbm."], "on_the_method": {"known_error": "In our tests on 11 heavy superconductors it gave 0.4 to 3.4 times the measured transition temperatures, and typically 0.8 times. Those runs had passed the checks that this one failed."}}, "run_times": {"this_property": ["PBEsol single point (4 atoms, 256 k-points): 6 s on 4 vCPUs (Intel Xeon).", "PBEsol relaxation, 2 runs (4 atoms): 9 s (686 k-points, 5 steps) and 12 s (3,456 k-points, 2 steps) on 4 vCPUs (Intel Xeon).", "PBEsol+SOC DFPT electron–phonon coupling with its ground state, Boltzmann resistivity and Eliashberg equations (4 atoms, 9×9×9 k-mesh, 3×3×3 q-mesh, 26×26×26 fine k- and q-mesh): 16 min on 60 vCPUs (Intel Xeon).", "PBEsol+SOC DFPT electron–phonon coupling with its ground state, Boltzmann resistivity and Eliashberg equations, completed despite an imaginary phonon, 2 runs (4 atoms, 32-point q-mesh, 23,328-point fine k- and q-mesh): 16 min (864 k-points) and 17 min (2,048 k-points) on 60 vCPUs (Intel Xeon).", "Together these used 48 vCPU-hours."]}}